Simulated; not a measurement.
{"film": "amorphous InGaZnO₄", "defect": "an oxygen vacancy", "method": "Plane-wave PAW DFT in VASP 6.6.1, with the potentials In_d, Ga_d_GW, Zn, O and H, at 450 eV, in a periodic amorphous cell of about 72 metal atoms, made self-consistent at the one k-point (¼, ¼, ¼). Each run begins with a rough one in PBEsol, which in a charged cell gives a BRMIX warning, as it starts from neutral atoms. Every run is a single point at a structure that r²SCAN relaxed in our DFT code, in a cell that a learned potential had quenched. A defect's structure is a minimum from a search about one site. It needn't be the lowest there, nor its charge the stable one. The cell has one defect for about 100 O, and a uniform background cancels any charge. Its O are matched to the perfect film's by the least movement, which also names any vacant site, and a distance from the defect is from the nearest of that site and its H. r²SCAN and LAK are meta-GGAs, and HSE06 is a screened hybrid. A quadrupole coupling, as NMR sees it, is C_Q = eQV_zz/h, where V_zz is the largest principal value in size of the electric field gradient at the nucleus, with the atoms at rest and no spin. η is that tensor's asymmetry, from 0 to 1, and near 1 the sign of C_Q means little. Q is 2.85783 for ²H, −25.58 for ¹⁷O, 772 for ¹¹⁵In, 107 for ⁷¹Ga and 122 for ⁶⁷Zn, in mb (Pyykkö, Mol. Phys. 116, 1328, 2018), the last good to 8%. The cores are frozen, so their polarisation is left out. The atoms described are any H, any hydroxyl's O, the nearest metal to any H on metal and, where electrons are trapped, the nearby metal or pair of metals whose spheres gain most s electrons in r²SCAN. Beside an H, those must also match the metals that hold the electrons in our DFT code. If that leaves no O or no metal, the most changed one is added, which is that within 4 Å whose 1s level the defect moves most, up or down. In, Ga and Zn count as bonded to O within 2.65, 2.35 and 2.5 Å, and to H within 2.45, 2.2 and 2.25, and H to O within 1.3.", "film's_making": "The film is modelled by 8 cubic, periodic and stoichiometric cells of 168 atoms, with no surface and no hydrogen of their own. A learned potential cooled each from a melt, at 10 K/ps from 1,900 to 700 K, at no pressure. r²SCAN relaxed the cells to zero pressure, though a cube keeps a shear stress of about 1 GPa, and aged them: it put a vacancy (neutral, and +2) or a proton at each O, or a hydride beside each metal atom, relaxed, undid that and relaxed again, and kept any form that was over 0.04 eV lower with no O–O or metal–metal bond. A wider search can still find lower ones. A sputtered or ALD film isn't made so, and its structure may differ.", "known_errors": "Against PySCF's r²SCAN with all electrons in 11 small molecules, the gradients at In, Ga and Zn were on average 10 to 12% too small with the usual potentials, and 2 to 4% with semicore ones, which free the next s and p shells. With either they were about 4% too small at O, and 3% too large at H. In four cells of amorphous InGaZnO₄, semicore potentials raised In's by 10%, Ga's by 9% and Zn's by 4%. No value here is corrected for that. In five defects' cells with the usual potentials, a cutoff of 600 eV or four k-points moved an element's in r²SCAN by under 1% on average. No larger cell was tried, and no second code has repeated a film.", "lab_check": "Against seven measured couplings of Zn, Ga and O in crystalline oxides and hydroxides, r²SCAN's median miss was 20%, which misses our bar of 15%, LAK's 20% and HSE06's 18%. r²SCAN's were 20 to 26% too small at three Ga, 43% at the one Zn, and up to 17% too large at three O. With semicore potentials, which we tried afterwards, its median miss was 18%. We found none at In or H, or in a film.", "series": "Quadrupole couplings: oxygen vacancies in amorphous InGaZnO₄", "cell": {"name": "cell 5, site 96", "atoms_with_no_defect": "In24 Ga24 Zn24 O96", "side_Å": 12.84, "film's_density_g/cm³": 5.84}, "charge": "0", "metals_about_the_vacant_site_in_the_perfect_film": "InGa2Zn", "atoms_within_4_Å_of_the_defect_or_described_below,_by_their_numbers_in_this_cell,_xyz_in_Å": "the vacant site: 0.00 0.00 0.00; Ga 27: -1.34 -0.54 0.51; Ga 43: -0.04 1.53 -0.68; Zn 51: 1.41 -0.94 -1.34; O 144: 2.09 0.65 -0.39; In 18: 1.56 0.75 1.62; O 104: -0.20 -1.69 -2.12; O 157: 0.29 2.57 0.88; O 125: -2.39 0.87 1.21; O 164: -1.21 -1.44 2.13; O 75: -2.52 -1.58 -0.57; O 103: -1.74 2.22 -1.20; O 156: 0.91 2.34 -2.13; O 111: 1.84 -1.12 2.52; O 162: 0.23 1.11 3.19; Ga 45: -1.34 -2.92 -1.28; In 7: -1.44 2.39 2.35; O 128: 2.60 -2.36 -1.27; O 133: 1.72 -0.21 -3.38; Ga 34: -0.13 -0.84 -3.75; In 17: -3.61 1.46 -0.34; O 106: -0.99 -3.85 0.30", "nuclei": [{"nucleus": "¹⁷O of atom 144", "is": "the most changed O within 4 Å", "neighbours_(and_how_many_O_each_metal_has)": "Zn at 1.98 Å (4 O), In at 2.08 Å (5 O), In at 2.13 Å (4 O), Ga at 2.32 Å (4 O)", "from_the_defect_Å": 2.23, "in_the_perfect_film": "In at 2.04 Å (4 O), Zn at 2.08 Å (5 O), In at 2.10 Å (6 O)", "moved_from_there_Å": 0.26, "in_the_perfect_film_in_r²SCAN": {"C_Q_MHz": 3.83, "η": 0.42}, "C_Q_MHz": {"r²SCAN": 4.18, "LAK": 3.89, "HSE06": 4.39}, "η": {"r²SCAN": 0.42, "LAK": 0.44, "HSE06": 0.39}}, {"nucleus": "⁷¹Ga of atom 27", "is": "a metal with a share of the trapped electrons", "neighbours": "O at 1.86, 1.89 and 1.91 Å; nearest metal Ga at 2.71 Å", "from_the_defect_Å": 1.53, "in_the_perfect_film": "O at 1.82, 1.85, 1.85 and 1.86 Å; nearest metal Zn at 2.98 Å", "moved_from_there_Å": 0.34, "s_electrons_gained_in_r²SCAN": 0.07, "in_the_perfect_film_in_r²SCAN": {"C_Q_MHz": 10.6, "η": 0.5}, "C_Q_MHz": {"r²SCAN": -7.6, "LAK": -8.8, "HSE06": -8.3}, "η": {"r²SCAN": 0.77, "LAK": 0.63, "HSE06": 0.77}}, {"nucleus": "⁷¹Ga of atom 43", "is": "a metal with a share of the trapped electrons", "neighbours": "O at 1.90, 1.91, 1.92 and 2.32 Å; nearest metal Ga at 2.71 Å", "from_the_defect_Å": 1.67, "in_the_perfect_film": "O at 1.86, 1.86, 1.87 and 1.90 Å; nearest metal In at 2.90 Å", "moved_from_there_Å": 0.24, "s_electrons_gained_in_r²SCAN": 0.06, "in_the_perfect_film_in_r²SCAN": {"C_Q_MHz": -11.7, "η": 0.62}, "C_Q_MHz": {"r²SCAN": 6.8, "LAK": 7.6, "HSE06": 7.2}, "η": {"r²SCAN": 0.78, "LAK": 0.95, "HSE06": 0.89}}], "other_atoms_within_4_Å": {"columns": "the atom (and its neighbours), its distance from the defect in Å, C_Q in MHz in the perfect film in r²SCAN, the same here in r²SCAN, LAK and HSE06, and η here in r²SCAN", "rows": ["Zn 51 (4 O, was 5 O) 2.16 28.0 32.2 32.8 32.9 0.07", "In 18 (5 O, was 6 O) 2.37 -231 -252 -250 -266 0.91", "O 104 (Ga2Zn) 2.72 -5.67 5.93 5.57 6.12 0.69", "O 157 (In2GaZn) 2.73 -1.85 -1.85 -1.82 -1.84 0.54", "O 125 (In2Ga) 2.81 5.09 4.54 4.22 4.75 0.37", "O 164 (InGaZn) 2.84 4.67 5.46 5.13 5.63 0.60", "O 75 (Ga2Zn) 3.03 5.91 5.97 5.61 6.16 0.61", "O 103 (In3Ga) 3.07 2.92 2.58 2.48 2.67 0.49", "O 156 (Ga3) 3.29 5.68 5.48 5.14 5.69 0.39", "O 111 (In2Ga) 3.32 4.25 4.14 3.86 -4.35 1.00", "O 162 (In3Zn) 3.38 2.76 2.84 2.61 3.05 0.63", "Ga 45 (4 O) 3.46 19.2 17.7 17.8 18.3 0.58", "In 7 (6 O) 3.65 145 166 164 175 0.31", "O 128 (In2Zn) 3.74 4.87 4.67 4.20 4.97 0.70", "O 133 (Ga2Zn2) 3.80 -3.40 -3.18 -3.08 -3.29 0.83", "Ga 34 (4 O) 3.85 27.0 27.9 27.9 28.9 0.38", "In 17 (5 O) 3.91 -75 93 92 96 0.71", "O 106 (GaZn2) 3.99 -4.40 -4.37 -4.17 -4.54 0.36"]}, "run_times": ["r²SCAN ground state, with core levels and field gradients, in VASP, 2 runs (167 to 168 atoms): 502 to 821 s each on 16 vCPUs (AMD EPYC, Intel Xeon).", "LAK ground state, with core levels and field gradients, in VASP (167 atoms): 611 s on 16 vCPUs (Intel Xeon).", "HSE06 ground state, with core levels and field gradients, in VASP (167 atoms): 4,098 s on 16 vCPUs (Intel Xeon)."]}